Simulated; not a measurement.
{"material": "amorphous Ga₂O₃ on monolayer MoSe₂", "family": "amorphous insulators on monolayer channels", "design": {"channel": "MoSe2", "host": "Ga", "guest": null, "share": 0.3, "nitrogen": 0}, "what": "one periodic stack of amorphous Ga₂O₃ and monolayer MoSe₂, with two interfaces", "formula": "Ga58Mo12H8O91Se24", "method": "A stack is periodic, with one perfect trigonal prismatic sheet of 12 formula units between the two faces of a film of the insulator. The film was melted and quenched alone by the learned potential PET-MAD, with every mass set to 25 u, and four hydrogens on each face, which extra anions balance (two H₂O in an oxide). Restraints kept it within 21 Å, the anions apart, and each hydrogen on an anion near its face. That potential, with D3's dispersion, laid the sheet on the film and set the stack's height. Then r²SCAN+rVV10 relaxed its atoms for up to about eight steps at Γ, and r²SCAN at one other k-point lined up the sheet and the film's middle by the potentials at their atoms. The insulator's edges are medians over 6 cells of the glass alone, which PET-MAD quenched and r²SCAN relaxed. They are from PBE0 with 1/ε∞ of exact exchange, in one snapshot of PET-MAD's zero-point and 300 K vibrations. The sheet is cut from the 2H crystal, as r²SCAN+rVV10 relaxes that. Its edges are the free sheet's in HSE06, each moved as spin–orbit coupling moves r²SCAN's. The code is our DFT code, but for the crystal, the spin–orbit shifts and the glass's ε∞, which are VASP's.", "check_against_measurements": {"summary": "This method failed its check, against 20 barriers for holes by photoemission on MoS₂ and WS₂ of one or more layers. A change of insulator was 1.31 eV off (root mean square), where 0.5 was allowed and predicting no change gives 1.28. The values were 1.0 eV off, and the worst, one each of TiO₂ and ZnO, 2.5 eV. Three changes of channel on silica were 0.95 eV off, against 0.57. Six conduction edges by internal photoemission were from 0.4 eV too low to 1.4 eV too high. These figures are from before hydrogen was tethered to the anions in the melt. The channel's gap, which the barrier for electrons subtracts, is unchecked, as are the density, the permittivity and the bonds.", "properties": {}}, "caveats": ["The barriers rest on the dipoles of the film's faces, which the potential and the assumed amount of hydrogen set, and the standard errors leave that out. The potential feels no long-range field, and nothing keeps a film unpolarised. So a stack's barriers are for the film's middle, between faces whose own can differ by 2 eV. An insulator that is grown on a sheet may meet it quite differently, and its screening of the sheet's gap isn't included.", "A stack has a gap if r²SCAN gives it over 0.3 eV at its one k-point. The others are averaged in, and the mean is unsound if they are the majority.", "By our own rule, a cell is partly crystallised if its cations' strongest Bragg peak is over half a perfect crystal's. Glassy ones have 0.15 to 0.4 of it, and some lie between.", "The hybrid's gaps of these glasses can miss those of real films by about 2 eV either way. Silica's is 9.9 eV against a measured 8.9 (Afanas'ev and Stesmans, 2000).", "The quick quench leaves defects in some films, such as molecules of water, or silicon with under four anions."], "this_stack": {"electron_barrier_ev": -0.353, "hole_barrier_ev": 3.24, "r2scan_gap_at_one_k_point_ev": 1.604}, "mean_of_all_stacks": {"electron_barrier_ev": -0.38, "hole_barrier_ev": 3.267, "percent_with_a_gap": 100.0}, "partly_crystallised": false, "strongest_bragg_peak_of_the_cations": 0.191, "closest_pair_across_without_hydrogen": {"atoms": "Se–O", "angstrom": 2.89}, "hydrogens_on_no_anion": 0, "oxygens_with_two_or_more_hydrogens": 1, "quench_ps": 15.3, "structure_from_learned_potential": {"lattice_angstrom": [[11.46, 0.0, 0.0], [-5.73, 9.924, 0.0], [0.0, 0.0, 24.425]], "sites_fractional": [["Mo", 0.1329, 0.6482, 0.0698], ["Se", 0.8023, 0.3183, 0.0031], ["Se", 0.801, 0.3156, 0.1395], ["Mo", 0.3017, 0.9852, 0.0699], ["Se", 0.9642, 0.6467, 0.004], ["Se", 0.9689, 0.6507, 0.1389], ["Mo", 0.1346, 0.1513, 0.0715], ["Se", 0.8024, 0.8164, 0.0023], ["Se", 0.8021, 0.8179, 0.1386], ["Mo", 0.3005, 0.4832, 0.0708], ["Se", 0.9693, 0.1511, 0.0028], ["Se", 0.967, 0.1493, 0.1391], ["Mo", 0.4688, 0.8178, 0.0695], ["Se", 0.134, 0.4813, 0.0032], ["Se", 0.1342, 0.4841, 0.1386], ["Mo", 0.4686, 0.3175, 0.0709], ["Se", 0.1342, 0.9858, 0.004], ["Se", 0.1353, 0.9838, 0.1386], ["Mo", 0.6359, 0.6508, 0.0707], ["Se", 0.3015, 0.3169, 0.0032], ["Se", 0.3014, 0.3178, 0.1388], ["Mo", 0.8025, 0.9837, 0.0702], ["Se", 0.4682, 0.6498, 0.0026], ["Se", 0.4683, 0.6505, 0.1372], ["Mo", 0.6357, 0.1513, 0.0703], ["Se", 0.3009, 0.8172, 0.0021], ["Se", 0.2989, 0.8169, 0.1359], ["Mo", 0.8003, 0.4822, 0.0721], ["Se", 0.469, 0.1516, 0.0023], ["Se", 0.4683, 0.15, 0.1385], ["Mo", 0.9676, 0.8165, 0.0709], ["Se", 0.6357, 0.4839, 0.0034], ["Se", 0.6336, 0.4839, 0.1392], ["Mo", 0.9678, 0.3164, 0.0713], ["Se", 0.6359, 0.9844, 0.0021], ["Se", 0.6372, 0.9856, 0.1367], ["O", 0.0173, 0.384, 0.8427], ["Ga", 0.3999, 0.5567, 0.5347], ["O", 0.1718, 0.2206, 0.6621], ["O", 0.2465, 0.3162, 0.4487], ["O", 0.3223, 0.9608, 0.3989], ["O", 0.7569, 0.668, 0.8588], ["Ga", 0.6408, 0.5108, 0.5146], ["O", 0.3313, 0.0723, 0.2975], ["O", 0.4736, 0.7553, 0.3352], ["O", 0.438, 0.4516, 0.6823], ["O", 0.6723, 0.8584, 0.7832], ["Ga", 0.4349, 0.0373, 0.675], ["O", 0.912, 0.9795, 0.7081], ["O", 0.1884, 0.7318, 0.6516], ["O", 0.1267, 0.997, 0.3788], ["Ga", 0.9541, 0.757, 0.8534], ["O", 0.5126, 0.9835, 0.6233], ["Ga", 0.6015, 0.4674, 0.2963], ["O", 0.8329, 0.453, 0.3726], ["O", 0.7716, 0.6151, 0.2643], ["O", 0.3933, 0.2486, 0.7796], ["Ga", 0.8792, 0.0686, 0.5452], ["Ga", 0.1992, 0.8988, 0.3343], ["Ga", 0.211, 0.2258, 0.514], ["O", 0.0413, 0.7277, 0.3598], ["O", 0.0438, 0.8793, 0.2806], ["O", 0.6904, 0.0315, 0.7101], ["O", 0.5093, 0.0495, 0.4987], ["O", 0.5001, 0.7575, 0.5372], ["Ga", 0.2714, 0.1935, 0.3125], ["Ga", 0.3968, 0.5846, 0.3054], ["O", 0.6462, 0.7653, 0.6531], ["Ga", 0.3466, 0.9134, 0.8113], ["O", 0.3725, 0.5259, 0.3833], ["O", 0.7709, 0.4983, 0.5572], ["Ga", 0.7343, 0.6643, 0.4065], ["O", 0.5657, 0.2192, 0.6805], ["Ga", 0.645, 0.0159, 0.792], ["O", 0.7303, 0.9025, 0.271], ["O", 0.2894, 0.8016, 0.5508], ["Ga", 0.2443, 0.7043, 0.4851], ["O", 0.1449, 0.5519, 0.3741], ["O", 0.3999, 0.8018, 0.4432], ["O", 0.498, 0.9265, 0.8355], ["Ga", 0.8301, 0.3809, 0.3017], ["Ga", 0.6933, 0.3385, 0.421], ["O", 0.7772, 0.7184, 0.741], ["O", 0.3475, 0.9182, 0.7316], ["Ga", 0.7246, 0.8838, 0.7108], ["Ga", 0.1876, 0.0673, 0.6607], ["Ga", 0.2866, 0.3949, 0.6345], ["Ga", 0.7191, 0.7444, 0.2817], ["O", 0.307, 0.364, 0.5617], ["O", 0.3695, 0.248, 0.378], ["O", 0.0998, 0.1627, 0.3048], ["O", 0.8194, 0.0702, 0.4722], ["O", 0.6476, 0.3316, 0.2876], ["Ga", 0.6531, 0.7969, 0.5756], ["O", 0.6568, 0.7714, 0.4263], ["Ga", 0.0855, 0.585, 0.828], ["Ga", 0.1819, 0.5932, 0.6119], ["Ga", 0.491, 0.9959, 0.4226], ["O", 0.062, 0.628, 0.4677], ["Ga", 0.5967, 0.5821, 0.6483], ["O", 0.323, 0.0521, 0.8426], ["O", 0.6924, 0.9882, 0.5707], ["O", 0.0716, 0.8097, 0.9105], ["Ga", 0.9023, 0.256, 0.4642], ["Ga", 0.2784, 0.09, 0.42], ["O", 0.9137, 0.5788, 0.8329], ["O", 0.0029, 0.9099, 0.8146], ["O", 0.054, 0.078, 0.5368], ["Ga", 0.005, 0.5774, 0.3981], ["Ga", 0.438, 0.4069, 0.4198], ["Ga", 0.9475, 0.3422, 0.5908], ["O", 0.1374, 0.1974, 0.8295], ["O", 0.5844, 0.5955, 0.5734], ["O", 0.6242, 0.9783, 0.3844], ["O", 0.2426, 0.5184, 0.2687], ["O", 0.7945, 0.6171, 0.4667], ["O", 0.3003, 0.1265, 0.4938], ["O", 0.7071, 0.5111, 0.6609], ["Ga", 0.4921, 0.2082, 0.8323], ["O", 0.6041, 0.5003, 0.3733], ["O", 0.0811, 0.4171, 0.6494], ["O", 0.8895, 0.0338, 0.3642], ["O", 0.8273, 0.7742, 0.3475], ["Ga", 0.4769, 0.7147, 0.4088], ["O", 0.0424, 0.78, 0.5442], ["Ga", 0.7024, 0.0883, 0.6348], ["Ga", 0.2046, 0.0975, 0.8019], ["O", 0.3262, 0.5672, 0.6086], ["Ga", 0.6644, 0.7, 0.8022], ["O", 0.3064, 0.0292, 0.6254], ["Ga", 0.8212, 0.5808, 0.7218], ["O", 0.8522, 0.4249, 0.7195], ["O", 0.233, 0.7779, 0.2907], ["O", 0.1613, 0.0169, 0.7326], ["Ga", 0.9814, 0.2117, 0.3384], ["Ga", 0.0113, 0.4226, 0.7174], ["O", 0.4977, 0.5589, 0.7967], ["Ga", 0.725, 0.4913, 0.8449], ["O", 0.6638, 0.4464, 0.7685], ["Ga", 0.4808, 0.1933, 0.516], ["O", 0.5027, 0.5313, 0.4779], ["O", 0.0529, 0.9118, 0.6293], ["O", 0.9965, 0.7259, 0.7193], ["O", 0.563, 0.3439, 0.4661], ["Ga", 0.9876, 0.9001, 0.5595], ["O", 0.6005, 0.3423, 0.8785], ["O", 0.1616, 0.6103, 0.8952], ["Ga", 0.1473, 0.5884, 0.2983], ["O", 0.2578, 0.5488, 0.487], ["O", 0.81, 0.3417, 0.4726], ["O", 0.5746, 0.177, 0.3868], ["O", 0.407, 0.3428, 0.2745], ["Ga", 0.4888, 0.9144, 0.5516], ["O", 0.8974, 0.1455, 0.6244], ["Ga", 0.9431, 0.6938, 0.2947], ["Ga", 0.9744, 0.8716, 0.7406], ["O", 0.5184, 0.2954, 0.5756], ["Ga", 0.1983, 0.4437, 0.4218], ["Ga", 0.6771, 0.2965, 0.7379], ["O", 0.9826, 0.2665, 0.5316], ["O", 0.8217, 0.0927, 0.8307], ["Ga", 0.9854, 0.9618, 0.332], ["O", 0.0263, 0.5262, 0.5696], ["O", 0.7706, 0.2726, 0.6138], ["Ga", 0.1711, 0.7502, 0.7281], ["Ga", 0.6043, 0.9263, 0.308], ["Ga", 0.0024, 0.2255, 0.8151], ["Ga", 0.1809, 0.8477, 0.5991], ["O", 0.4497, 0.8296, 0.2347], ["Ga", 0.4737, 0.4209, 0.7561], ["O", 0.9738, 0.5464, 0.275], ["Ga", 0.9352, 0.5949, 0.5234], ["Ga", 0.7573, 0.956, 0.4156], ["O", 0.0215, 0.3025, 0.4064], ["O", 0.1316, 0.5721, 0.7535], ["Ga", 0.5188, 0.1532, 0.3128], ["O", 0.5695, 0.0493, 0.2769], ["O", 0.6206, 0.1755, 0.7933], ["O", 0.5471, 0.5952, 0.2748], ["O", 0.9878, 0.2597, 0.7411], ["O", 0.1728, 0.7752, 0.8065], ["Ga", 0.9928, 0.1553, 0.6849], ["O", 0.8219, 0.8709, 0.5461], ["Ga", 0.6747, 0.3637, 0.6134], ["O", 0.8885, 0.2637, 0.2965], ["H", 0.4785, 0.7988, 0.2035], ["H", 0.4935, 0.9307, 0.2342], ["H", 0.3848, 0.3647, 0.2392], ["H", 0.3129, 0.8085, 0.2677], ["H", 0.1447, 0.8971, 0.8998], ["H", 0.1593, 0.6877, 0.9098], ["H", 0.0401, 0.3967, 0.8813], ["H", 0.8224, 0.0095, 0.8366]]}, "structure_after_r2scan": {"lattice_angstrom": [[11.46, 0.0, 0.0], [-5.73, 9.924, 0.0], [0.0, 0.0, 24.425]], "sites_fractional": [["Mo", 0.0986, 0.6397, 0.0713], ["Se", 0.7678, 0.3089, 0.004], ["Se", 0.7656, 0.3068, 0.141], ["Mo", 0.2665, 0.9759, 0.0715], ["Se", 0.9302, 0.6382, 0.0042], ["Se", 0.9343, 0.6414, 0.1402], ["Mo", 0.0998, 0.142, 0.0729], ["Se", 0.7675, 0.8073, 0.0034], ["Se", 0.7672, 0.8073, 0.1399], ["Mo", 0.2655, 0.4739, 0.072], ["Se", 0.9343, 0.1422, 0.0041], ["Se", 0.9323, 0.1399, 0.141], ["Mo", 0.4339, 0.8083, 0.0712], ["Se", 0.0977, 0.4712, 0.0043], ["Se", 0.0995, 0.4747, 0.1405], ["Mo", 0.4333, 0.3079, 0.072], ["Se", 0.0992, 0.977, 0.0047], ["Se", 0.1002, 0.9746, 0.1403], ["Mo", 0.6008, 0.641, 0.0716], ["Se", 0.2661, 0.3076, 0.0041], ["Se", 0.267, 0.3086, 0.1405], ["Mo", 0.7682, 0.9745, 0.0715], ["Se", 0.4328, 0.6403, 0.0034], ["Se", 0.4334, 0.6397, 0.1386], ["Mo", 0.6003, 0.1425, 0.0713], ["Se", 0.2669, 0.8084, 0.004], ["Se", 0.2644, 0.8078, 0.1385], ["Mo", 0.7661, 0.4736, 0.0729], ["Se", 0.4334, 0.1423, 0.0032], ["Se", 0.4334, 0.141, 0.14], ["Mo", 0.9337, 0.8074, 0.0719], ["Se", 0.6005, 0.4741, 0.004], ["Se", 0.5994, 0.4741, 0.1404], ["Mo", 0.9324, 0.3068, 0.073], ["Se", 0.6012, 0.9754, 0.0032], ["Se", 0.6032, 0.9774, 0.1378], ["O", 0.0289, 0.3856, 0.8429], ["Ga", 0.4066, 0.5593, 0.5339], ["O", 0.183, 0.2235, 0.6615], ["O", 0.2542, 0.3217, 0.4488], ["O", 0.3273, 0.9627, 0.3991], ["O", 0.7687, 0.6695, 0.8573], ["Ga", 0.6513, 0.5186, 0.5125], ["O", 0.3355, 0.0747, 0.2986], ["O", 0.4841, 0.7606, 0.3357], ["O", 0.4512, 0.4538, 0.6811], ["O", 0.6827, 0.8601, 0.7827], ["Ga", 0.4453, 0.0393, 0.6752], ["O", 0.9229, 0.9823, 0.708], ["O", 0.1987, 0.7327, 0.6513], ["O", 0.129, 0.9967, 0.3807], ["Ga", 0.9657, 0.7586, 0.8536], ["O", 0.522, 0.9848, 0.6233], ["Ga", 0.6061, 0.4719, 0.2945], ["O", 0.8373, 0.4547, 0.3728], ["O", 0.7756, 0.619, 0.2633], ["O", 0.4044, 0.2499, 0.779], ["Ga", 0.8885, 0.0705, 0.5446], ["Ga", 0.2019, 0.8999, 0.3354], ["Ga", 0.2195, 0.2283, 0.513], ["O", 0.041, 0.729, 0.3606], ["O", 0.0511, 0.8828, 0.2813], ["O", 0.7012, 0.0338, 0.7095], ["O", 0.5183, 0.0534, 0.4985], ["O", 0.5071, 0.7596, 0.5378], ["Ga", 0.279, 0.1989, 0.3101], ["Ga", 0.4023, 0.5915, 0.3047], ["O", 0.6574, 0.7684, 0.6525], ["Ga", 0.3573, 0.9142, 0.8111], ["O", 0.3776, 0.53, 0.3828], ["O", 0.7774, 0.4988, 0.5555], ["Ga", 0.7409, 0.6684, 0.4046], ["O", 0.5749, 0.221, 0.6808], ["Ga", 0.6566, 0.0181, 0.7921], ["O", 0.7351, 0.9075, 0.2694], ["O", 0.2986, 0.8084, 0.5497], ["Ga", 0.2516, 0.7086, 0.4848], ["O", 0.1494, 0.5559, 0.3752], ["O", 0.4075, 0.805, 0.4432], ["O", 0.5089, 0.9273, 0.8347], ["Ga", 0.8338, 0.3844, 0.3012], ["Ga", 0.7003, 0.3402, 0.4212], ["O", 0.7888, 0.721, 0.7404], ["O", 0.3579, 0.9188, 0.7314], ["Ga", 0.7354, 0.8863, 0.7104], ["Ga", 0.1992, 0.0704, 0.6605], ["Ga", 0.3013, 0.396, 0.6335], ["Ga", 0.7225, 0.7486, 0.2791], ["O", 0.3174, 0.3663, 0.5605], ["O", 0.3741, 0.253, 0.3767], ["O", 0.1065, 0.1656, 0.3049], ["O", 0.8292, 0.0718, 0.4717], ["O", 0.6518, 0.3352, 0.2885], ["Ga", 0.6618, 0.7996, 0.575], ["O", 0.6643, 0.7755, 0.4263], ["Ga", 0.0981, 0.5873, 0.8281], ["Ga", 0.1895, 0.5915, 0.613], ["Ga", 0.4968, 0.9989, 0.4223], ["O", 0.069, 0.6317, 0.4682], ["Ga", 0.61, 0.586, 0.6476], ["O", 0.3339, 0.053, 0.8421], ["O", 0.7014, 0.9907, 0.5698], ["O", 0.0772, 0.8032, 0.9118], ["Ga", 0.9103, 0.2572, 0.4636], ["Ga", 0.2854, 0.0944, 0.4186], ["O", 0.9259, 0.5801, 0.832], ["O", 0.0172, 0.9115, 0.814], ["O", 0.064, 0.0805, 0.5372], ["Ga", 0.0081, 0.5803, 0.3989], ["Ga", 0.444, 0.4119, 0.4185], ["Ga", 0.956, 0.3421, 0.591], ["O", 0.1485, 0.1986, 0.8279], ["O", 0.5956, 0.5989, 0.5725], ["O", 0.6316, 0.9843, 0.3845], ["O", 0.2451, 0.5199, 0.2701], ["O", 0.8016, 0.6222, 0.4649], ["O", 0.3095, 0.131, 0.4926], ["O", 0.72, 0.5145, 0.6597], ["Ga", 0.5019, 0.2096, 0.832], ["O", 0.6085, 0.5053, 0.372], ["O", 0.088, 0.4174, 0.6496], ["O", 0.8946, 0.0381, 0.3628], ["O", 0.831, 0.7792, 0.3456], ["Ga", 0.4844, 0.7175, 0.4089], ["O", 0.0484, 0.7792, 0.5459], ["Ga", 0.7116, 0.0899, 0.6344], ["Ga", 0.2126, 0.0945, 0.8024], ["O", 0.3343, 0.5668, 0.6085], ["Ga", 0.6749, 0.7017, 0.8019], ["O", 0.3161, 0.0295, 0.6256], ["Ga", 0.8323, 0.5822, 0.7214], ["O", 0.8619, 0.4254, 0.7188], ["O", 0.2365, 0.7793, 0.2934], ["O", 0.1723, 0.0189, 0.7321], ["Ga", 0.9883, 0.2159, 0.3371], ["Ga", 0.0206, 0.4234, 0.7179], ["O", 0.5084, 0.5617, 0.7945], ["Ga", 0.7381, 0.4931, 0.8448], ["O", 0.6757, 0.4491, 0.7677], ["Ga", 0.4889, 0.1971, 0.5155], ["O", 0.5094, 0.5359, 0.477], ["O", 0.0631, 0.9153, 0.6295], ["O", 0.0074, 0.7273, 0.7182], ["O", 0.572, 0.3492, 0.4665], ["Ga", 0.9966, 0.9021, 0.5599], ["O", 0.6111, 0.3446, 0.8774], ["O", 0.1843, 0.6104, 0.8925], ["Ga", 0.1495, 0.5902, 0.2991], ["O", 0.2639, 0.5524, 0.4872], ["O", 0.8186, 0.3435, 0.4721], ["O", 0.5775, 0.1801, 0.3875], ["O", 0.4144, 0.3451, 0.2716], ["Ga", 0.4969, 0.9179, 0.5512], ["O", 0.9073, 0.1474, 0.6241], ["Ga", 0.9466, 0.6973, 0.2943], ["Ga", 0.9852, 0.8732, 0.7398], ["O", 0.524, 0.2922, 0.5769], ["Ga", 0.2043, 0.4479, 0.4216], ["Ga", 0.6872, 0.298, 0.7379], ["O", 0.9907, 0.2683, 0.5311], ["O", 0.8325, 0.0955, 0.8301], ["Ga", 0.9921, 0.9661, 0.3321], ["O", 0.0345, 0.5266, 0.5702], ["O", 0.7784, 0.2735, 0.6127], ["Ga", 0.1816, 0.7514, 0.728], ["Ga", 0.6115, 0.9321, 0.3074], ["Ga", 0.0138, 0.2278, 0.8152], ["Ga", 0.1901, 0.8488, 0.5995], ["O", 0.4418, 0.823, 0.2368], ["Ga", 0.4851, 0.4219, 0.7555], ["O", 0.9772, 0.5498, 0.2755], ["Ga", 0.9448, 0.5955, 0.5248], ["Ga", 0.7637, 0.9592, 0.4145], ["O", 0.0293, 0.3046, 0.4058], ["O", 0.1418, 0.5738, 0.753], ["Ga", 0.5233, 0.1565, 0.3128], ["O", 0.572, 0.0512, 0.2775], ["O", 0.6314, 0.1767, 0.7931], ["O", 0.5506, 0.5992, 0.2742], ["O", 0.9981, 0.2609, 0.7411], ["O", 0.1835, 0.777, 0.8061], ["Ga", 0.0039, 0.1578, 0.6845], ["O", 0.8315, 0.874, 0.5463], ["Ga", 0.6829, 0.3653, 0.6126], ["O", 0.894, 0.2686, 0.2968], ["H", 0.4402, 0.7766, 0.2034], ["H", 0.4863, 0.9211, 0.2306], ["H", 0.3913, 0.3691, 0.2369], ["H", 0.3158, 0.8098, 0.2692], ["H", 0.1527, 0.8919, 0.9045], ["H", 0.185, 0.6861, 0.9104], ["H", 0.0641, 0.4039, 0.8801], ["H", 0.8329, 0.0132, 0.8389]]}, "definitions": "The barrier for holes is the channel's valence edge less the insulator's, and that for electrons is the insulator's conduction edge less the channel's. By our own rule, the glass's valence edge passes over one filled level for every 20 anions, which in oxides usually puts it 0.2 to 0.7 eV under the highest, and with nitrogen can put it further. Its conduction edge passes over up to as many empty levels that are spread over fewer than ten atoms.", "run_times": ["r²SCAN and HSE06 on the channel in our DFT code, 2 runs (3 to 12 atoms): 10 to 58 s each on 16 vCPUs (AMD EPYC).", "melt, quench and vibrations of the glass with PET-MAD, 6 runs (125 atoms): 2,142 to 2,286 s each on 4 vCPUs (AMD EPYC).", "r²SCAN relaxation of the glass in our DFT code, 6 runs (125 atoms): 135 to 645 s each on 16 vCPUs (AMD EPYC, Intel Xeon).", "levels of the glass in our DFT code, once with HSE06 and twice with dielectric-dependent PBE0, 6 runs (125 atoms): 434 to 827 s each on 16 vCPUs (AMD EPYC).", "melt and quench of the film with PET-MAD, 16 runs (157 atoms): 2,646 to 3,785 s each on 4 vCPUs (AMD EPYC).", "relaxation of the sheet on the film with PET-MAD and D3, 16 runs (193 atoms): 427 to 853 s each on 4 vCPUs (AMD EPYC, Intel Xeon).", "r²SCAN+rVV10 relaxation of the stack in our DFT code, 15 runs (193 atoms): 81 to 171 s each on 16 vCPUs (AMD EPYC, Intel Xeon).", "r²SCAN+rVV10 relaxation of the stack in our DFT code, with no result as it stopped with an error, 2 runs: 254 to 719 s each on 16 vCPUs (AMD EPYC, Intel Xeon)."]}